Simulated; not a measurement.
{"formula": "Cs2HgSnCl6", "space_group": "Fm-3m", "property": "effective masses", "method": {"name": "r²SCAN+rVV10 without spin–orbit coupling or phonons, as the bare bands' conductivity masses, averaged over each edge's carriers at 300 K", "program": "The DFT code and BoltzTraP2 26.3.1"}, "notes": ["The distance to the next band is the least at one k-point, among the states within 0.1 eV of the edge.", "Spin–orbit coupling on its heavy atoms can change the masses markedly."], "caution": "Some of these results are doubtful; see the notes after them.", "values": {"electron_mass_mₑ": 0.24, "electron_density_of_states_mass_mₑ": 0.64, "effective_density_of_conduction_states_at_300_K_per_cm3": 1.3e+19, "conduction_bottom_at": "L", "distance_to_the_next_conduction_band_eV": 3.64, "hole_mass_mₑ": 0.49, "hole_density_of_states_mass_mₑ": 3.6, "effective_density_of_valence_states_at_300_K_per_cm3": 1.7e+20, "valence_top_at": "X", "distance_to_the_next_valence_band_eV": 2.04}, "structure": {"cell": {"a": 10.781}, "sites": [["Cs", "8c", 0.25, 0.25, 0.25], ["Hg", "4a", 0, 0, 0], ["Sn", "4b", 0.5, 0.5, 0.5], ["Cl", "24e", 0.2466, 0, 0]], "relaxed_in": "r²SCAN+rVV10", "starting_structure": "a calculated one from the Alexandria database"}, "ground_state": {"method": "r²SCAN+rVV10", "program": "dft", "energy_above_hull_meV_per_atom": 88, "magnetic_order": "none"}, "notes_on_the_results": {"notes": ["The gap of these bands, 0.69 eV, is well under HSE06's with spin–orbit coupling, 1.16, so a light band's mass is probably too light.", "The remaining notes are on the crystal's structure and ground state.", "At its size, the gap in r²SCAN+rVV10 is typically 20 to 40% too narrow, by our tests, and can be under half the real one."], "on_the_method": {"known_error": "These bands' gap is far from HSE06's, which our tests don't cover, and a light band's mass can then be off by a factor of two or more."}}, "run_times": {"this_property": ["r²SCAN+rVV10 single point with band energies (10 atoms, 4×4×4 k-mesh, bands at 16 k-points): 12 s on 4 vCPUs (Intel Xeon).", "r²SCAN+rVV10 single point with band energies, 5 runs (10 atoms, 4×4×4 k-mesh): from 11 s (bands at 247 k-points) to 23 s (bands at 320 k-points) on 16 vCPUs (Intel Xeon), summing to 75 s.", "BoltzTraP2, band interpolation and Boltzmann transport (10 atoms, 2 bands, 476 irreducible k-points): 7 s on 4 vCPUs (AMD EPYC).", "Together these used 21 vCPU-minutes."]}}